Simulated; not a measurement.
{"formula": "BaAl2Ge2O8", "space_group": "C2/c", "property": "point defect", "of": {"defect": "Al on Ge's site", "site": ["Ge", "8f", 0.1389, 0.0693, 0.8946]}, "method": {"name": "HSE06 supercell at one k-point, with the atoms held where r²SCAN left them after a search in PBEsol, and corrected for its size", "program": "VASP 6.6.1, with our DFT code for the band gap and the permittivities, and pydefect 0.10.1 for the correction", "known_error": "This sort of defect wasn't checked systematically, but donors' levels deeper than 0.1 eV were 0.3 eV from measured ones on average, and anion vacancies' 0.5 eV."}, "notes": ["Charges from +1 to −1 were calculated, in a supercell of 104 atoms whose images lie 12.1 Å apart. There, at one mean-value k-point, away from Γ, VASP relaxed nine defect structures with PBEsol, and then, with r²SCAN, the best at each charge that the defect held. A relaxation stops, often at its first step in the second functional, once it is predicted to gain under 4 meV more in the first or 8 meV in the second, and that gain is counted. One that runs out of steps may have up to 50 meV left. The size correction (after Kumagai and Oba) uses a static permittivity of 6.1 to 9.1 by axis. Of two sites it is on the one that is lowest at a charge of −1, by 0.10 eV in PBEsol. Its other charges were started only there, and on another site its levels may differ.", "Each charge's spin was chosen in PBEsol, at a k-point that splits degenerate levels, so a higher one may be the true one. Only the nearest neighbours are listed, so longer bonds may be left out.", "The remaining notes are on the crystal's structure and ground state.", "A real form can lie above another if it is made at high pressure or temperature. DFT can also misrank two forms, as r²SCAN puts rutile above anatase, and hcp Co above bcc.", "The gap in r²SCAN is typically 20 to 30% too narrow, by our tests."], "caution": "Some of these results are doubtful; see the notes after them.", "values": {"host_band_gap_eV": 5.93, "stable_charges": null, "transition_levels": [{"charges": "+1/0", "above_valence_band_eV": null, "below_conduction_band_eV": null}, {"charges": "0/-1", "above_valence_band_eV": 1.55, "below_conduction_band_eV": 4.38}]}, "structure": {"cell": {"a": 13.64, "b": 13.405, "c": 8.829, "beta": 100.95}, "sites": [["Ba", "8f", 0.1843, 0.2497, 0.2112], ["Al", "8f", 0.0769, 0.1308, 0.5255], ["Al", "8f", 0.1367, 0.4305, 0.8914], ["Ge", "8f", 0.0769, 0.3677, 0.5228], ["Ge", "8f", 0.1389, 0.0693, 0.8946], ["O", "8f", 0.0518, 0.3742, 0.9916], ["O", "8f", 0.0524, 0.1238, 0.9919], ["O", "8f", 0.1053, 0.2489, 0.4606], ["O", "8f", 0.1226, 0.4408, 0.3889], ["O", "8f", 0.1267, 0.059, 0.3921], ["O", "8f", 0.142, 0.1192, 0.7142], ["O", "8f", 0.1425, 0.3809, 0.7107], ["O", "8f", 0.249, 0.3826, 0.9987]], "relaxed_in": "r²SCAN", "starting_structure": "a measured one from the Crystallography Open Database"}, "ground_state": {"method": "r²SCAN", "program": "our DFT code", "energy_above_hull_meV_per_atom": 8, "magnetic_order": "none"}, "notes_on_the_results": {"notes": ["VASP then ran HSE06 on three of the defect's structures and on the perfect cell, with the atoms held. Those are the states that were stable in r²SCAN or might become so, and the hybrid hasn't tested any other charge. The valence-band top is the perfect cell's highest level, moved by r²SCAN's step from its k-point to the true top, and the gap of 5.9 eV is HSE06's by our DFT code.", "The study in r²SCAN has these doubts. At a charge of +1, but for the move of the valence-band top to HSE06's, holes are bound hardly more deeply than in the perfect crystal, if at all, and may lie on the host. So that charge isn't counted. Whether a charge more positive than 0 is stable isn't known, since that turns on an energy that this method can't give. The hybrid ran only on its structures, so a level beside a charge of +1 isn't settled here either.", "As the Fermi level rises through the gap, the defect's charge seems to go from +1 to 0, then −1. (+1/0) isn't settled, and came out 0.00 eV above the valence-band top and 5.92 eV below the conduction-band bottom. (0/−1) lies 1.55 eV above the valence-band top and 4.38 eV below the conduction-band bottom.", "Counting from the valence-band top, the study from r²SCAN's energies, in the same gap, has (+1/0) at 0.67 eV; (0/−1) at 1.70 eV. Not all of that study's levels are settled.", "At a charge of −1, it has 4 O at 1.73 to 1.76 Å, where Ge had 4 O at 1.73 to 1.76 Å. At a charge of 0, with one unpaired electron and 93% of the atoms' spin on two O, it has 4 O at 1.70 to 1.77 Å, where Ge had 4 O at 1.73 to 1.76 Å. At a charge of +1, with two unpaired electrons and 69% of the atoms' spin on three O, it has 4 O at 1.73 Å, where Ge had 4 O at 1.73 to 1.76 Å.", "At a charge of +1, HSE06 leaves a force of 1.7 eV/Å, net of any in the perfect cell, on an atom, so that state might gain up to some tenths of an eV by relaxing.", "HSE06 often makes so wide a gap too narrow, by a few tenths of an eV or, in the widest, by over 2 eV, so levels may lie further from one edge or both than is given, and one just inside the true gap may be missed.", "The remaining notes are on the crystal's structure and ground state.", "The crystal lies 8 meV per atom above another structure of this formula, one built by analogy with a form of BaAl₂Si₂O₈, in space group P2_1/c."]}, "run_times": {"this_property": ["Our DFT code, r²SCAN single point (52 atoms, 12 k-points): 11 s on 16 vCPUs (AMD EPYC).", "Our DFT code, HSE06 single point (52 atoms, 8 k-points): 2.9 min on 32 vCPUs (AMD EPYC).", "Our DFT code, r²SCAN single point with band energies (52 atoms, 30 k-points, bands at 4 k-points): 19 s on 16 vCPUs (AMD EPYC).", "Our DFT code, r²SCAN DFPT Γ-point phonons, permittivity and Born charges with their ground state (52 atoms, 12 k-points, further k-points of its own for the field's response): 3.9 min on 16 vCPUs (AMD EPYC).", "pydefect, finite-size charge corrections, 10 runs: 2 to 3 s each on 4 vCPUs, summing to 21 s.", "Its runs, timed or not, include those on the perfect crystal, and the semilocal search for the defect's structures."]}}